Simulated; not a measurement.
{"formula": "CsBiSiS4", "space_group": "P2_1/c", "property": "refractive index and optical absorption", "method": {"name": "r²SCAN with spin–orbit coupling, by independent particles, with the shift that would give HSE06's gap without the coupling, and without excitons, local fields or phonons", "program": "dft", "known_error": "In our tests it missed 15 measured gaps of compounds of Tl, Pb or Bi by 0.4 eV on average, mostly too low, and eight refractive indices were 4% too high."}, "notes": ["Each transition is smeared by 0.1 eV, which limits how well an onset is placed.", "The remaining notes are on the crystal's structure and ground state.", "Without spin–orbit coupling, the gap in r²SCAN+rVV10 of a compound of Pb, Bi or Po can be far wider than the real one, as it is in PbTe and Bi₂Te₃.", "With spin–orbit coupling a gap in r²SCAN+rVV10 is usually too narrow, so it needn't be nearer the real one than the gap without."], "values": {"refractive_index_at_long_wavelengths": 2.46, "electronic_permittivity": 6.03, "refractive_index_at_589_nm": 2.71, "refractive_index_at_589_nm_by_polarisation": {"nearly perpendicular to the bc plane": 2.6, "along b": 2.7, "at 8° from c": 2.82}, "birefringence_at_long_wavelengths": 0.14, "birefringence_at_589_nm": 0.214, "abbe_number": null, "onset_of_direct_absorption_at_1_per_μm_eV": 2.72, "onset_above_band_gap_eV": 0.08, "onset_of_direct_absorption_at_10_per_μm_eV": 2.8, "direct_absorption_at_589_nm_per_μm": 0, "efficiency_of_an_ideal_solar_cell_0.5_μm_thick_by_direct_absorption_percent": 8.1}, "structure": {"cell": {"a": 9.348, "b": 6.856, "c": 12.892, "beta": 109.01}, "sites": [["Cs", "4e", 0.0676, 0.2492, 0.3917], ["Bi", "4e", 0.448, 0.6606, 0.6307], ["Si", "4e", 0.3244, 0.7492, 0.3482], ["S", "4e", 0.1888, 0.7436, 0.4506], ["S", "4e", 0.2844, 0.5172, 0.2341], ["S", "4e", 0.2929, 0.4887, 0.756], ["S", "4e", 0.4406, 0.2169, 0.0533]], "relaxed_in": "r²SCAN+rVV10", "starting_structure": "a measured one from the Crystallography Open Database"}, "ground_state": {"method": "r²SCAN+rVV10", "program": "dft", "energy_above_hull_meV_per_atom": 0, "magnetic_order": "none"}, "notes_on_the_results": {"notes": ["Every transition is moved up by 0.49 eV, which without the coupling would make the least direct gap 3.26 eV, as in HSE06. The coupling narrows r²SCAN's least direct gap by 0.54 eV, to 2.23 eV, which the shift makes 2.72 eV. It narrows r²SCAN's band gap by 0.51 eV, and the same change turns the 3.15 eV in HSE06 into 2.64 eV.", "All polarisations reach 1 per μm together, at 2.72 eV.", "Up to 10 eV, the mean ε₂, smoothed by 0.1 eV, has peaks of 5.2 at 3.4 eV, 6.4 at 5.2 eV and 6.2 at 7.6 eV.", "The mean index rises by 0.3372 from 656 to 486 nm, for an Abbe number of 5.1, which doesn't count, since the crystal absorbs at or near those wavelengths.", "Sunlight (AM1.5G) offers 4.6 mA/cm² above the band gap of 2.64 eV, of which a film 500 nm thick on a mirror, with no reflection at its front, absorbs 3.8 by direct transitions. With only the radiative loss of a perfect absorber with that gap, a film's efficiency would be 8.1%.", "Without the coupling, by the same functional and shift, absorption would reach 1 per μm at 3.32 eV, which is 0.17 eV above its band gap of 3.15 eV; the spread between polarisations would be 0.12 eV; the index at 589 nm would be 2.56; the Abbe number would be 10.9; a film's efficiency would be 2.1%."]}, "run_times": {"this_property": ["r²SCAN single point (28 atoms, 12 k-points): 29 s on 4 vCPUs (AMD EPYC).", "r²SCAN single point (28 atoms, 48 k-points): 14 s on 16 vCPUs (AMD EPYC).", "r²SCAN single point with band energies, 2 runs (28 atoms, 12 k-points): 11 s (bands at 11 k-points) and 22 s (bands at 59 k-points) on 16 vCPUs (AMD EPYC).", "HSE06 single point with band energies (28 atoms, 12 k-points, bands at 8 k-points): 48 s on 32 vCPUs (AMD EPYC).", "r²SCAN+SOC single point with band energies (28 atoms, 12 k-points, with a search for the band edges over many further k-points): 32 s on 16 vCPUs (AMD EPYC).", "r²SCAN+SOC single point with independent-particle optics (28 atoms, 24 k-points, 192-point k-mesh for the optics, 278 empty bands): 55 min on 32 vCPUs (AMD EPYC).", "r²SCAN single point with independent-particle optics, 2 runs (28 atoms, 24 k-points, 139 empty bands): 3.6 min (192-point k-mesh for the optics) and 17 min (k·p interpolation between the k-points) on 16 vCPUs (AMD EPYC).", "Together these used 36 vCPU-hours."]}}